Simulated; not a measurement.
{"formula": "La4Ni3RuSi4", "space_group": "P-4m2", "property": "orbital make-up of the electronic states", "method": {"name": "r²SCAN, with Löwdin's projections of the states", "program": "our DFT code", "known_error": "In our tests on 61 crystals, our DFT code and VASP agreed within 0.05 eV on a centre and 1 point on a share nine times in ten, but another choice of orbitals often changes a share by 10 to 60% of itself, and typically moves a centre by 0.1 eV, or by 0.3 for an early metal's d and 0.7 for a metal's p."}, "notes": ["Our DFT code projects the states on free atoms' orbitals, made orthogonal by Löwdin's method, and our own script averages over energy, so counts and shares are approximate.", "A shell's centre is the mean energy of the middle 80% of its filled states, over all its element's atoms, and its marks are the means around their 10% and 90% points. Its count includes its share of the bonds, so a formally empty shell has one too.", "Energies are from the Fermi level, and states are counted down to −12 eV, or −17 for La 5d and Si 3p. A shell may have gaps between its marks, so its centre is a mean and needn't be a level. Weight in a distant band can pull a mark far out, and the centre too.", "Densities of states are of both spins, and are converged to about 5%, except beside narrow peaks and in dips. Those at the Fermi level are averaged over about 0.1 eV, so beside a steep edge they take in its tail.", "The rest of the states lies in shells that aren't named, such as most elements' outer s, or in no orbital, as between the atoms. Most metals' empty p shells aren't projected on, so their neighbours' counts and shares take in part of that weight.", "The d shell of La is wide enough to take in part of the neighbours' states, so its weight in the filled states and at the Fermi level can be too high.", "The f shell of La is empty in the free atom, so its count is mixed in from other states, and its weight in the filled states and at the Fermi level depends much on the projection."], "caution": "The crystal's structure or ground state is in some doubt; see the notes after the results.", "values": {"filled_shells": {"La 5d": {"electrons_per_atom": 2.4, "centre_eV": -2.18, "lower_mark_eV": -6.5, "upper_mark_eV": -0.4}, "La 4f": {"electrons_per_atom": 0.2, "centre_eV": -2.0, "lower_mark_eV": -4.9, "upper_mark_eV": -0.3}, "Ni 3d": {"electrons_per_atom": 8.8, "centre_eV": -2.4, "lower_mark_eV": -3.7, "upper_mark_eV": -1.1}, "Ru 4d": {"electrons_per_atom": 7.4, "centre_eV": -2.88, "lower_mark_eV": -5.3, "upper_mark_eV": -1.1}, "Si 3p": {"electrons_per_atom": 2.9, "centre_eV": -3.07, "lower_mark_eV": -4.8, "upper_mark_eV": -0.9}}, "states_at_the_fermi_level_per_eV_per_atom": 0.6, "mean_states_per_eV_per_atom_in_ranges_from_the_fermi_level": {"−1.5 to 0 eV": 0.65, "−0.3 to 0 eV": 0.51, "0 to 0.3 eV": 0.67, "0 to 1.5 eV": 0.74}, "shares_at_the_fermi_level_percent": {"La 5d": 33, "Ni 3d": 27, "Si 3p": 21, "Ru 4d": 9, "La 4f": 3, "the rest": 7}, "states_at_the_fermi_level_per_eV_per_atom_of_its_element": {"La 5d": 0.59, "La 4f": 0.059, "Ni 3d": 0.64, "Ru 4d": 0.61, "Si 3p": 0.37}}, "structure": {"cell": {"a": 4.127, "c": 14.456}, "sites": [["La", "2g", 0, 0.5, 0.1512], ["La", "2g", 0, 0.5, 0.6598], ["Ni", "1a", 0, 0, 0], ["Ni", "1b", 0.5, 0.5, 0], ["Ni", "1c", 0.5, 0.5, 0.5], ["Ru", "1d", 0, 0, 0.5], ["Si", "2g", 0, 0.5, 0.4147], ["Si", "2g", 0, 0.5, 0.9204]], "relaxed_in": "r²SCAN", "starting_structure": "a calculated one, made by putting other elements into a structure from the Materials Project or the Crystallography Open Database and relaxing it with the learned potential PET-OMat"}, "ground_state": {"method": "r²SCAN", "program": "our DFT code", "energy_above_hull_meV_per_atom": 40, "magnetic_order": "ferromagnetic", "kind_of_order_is_decided_in_this_method": false}, "notes_on_the_results": {"notes": ["Within 1.5 eV of the Fermi level the density of states, per eV and atom and averaged over about 0.1 eV, is highest (1.27) at +0.40 eV. It stays above half of that from +0.12 to +1.03 eV. Within 1.5 eV of the Fermi level it is lowest (0.44) at −1.30 eV.", "The remaining notes are on the crystal's structure and ground state.", "The magnetic order is undecided, since the lowest states are too close to rank with confidence. DFT often gives a metal weak moments that the real one lacks, so this one's may not be real."]}, "run_times": {"this_property": ["Our DFT code, r²SCAN single point with density of states (12 atoms, 243 k-points, 1,280-point k-mesh for the density of states, spin-polarised): 97 s on 16 vCPUs (AMD EPYC)."]}}